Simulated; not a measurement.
{"formula": "LaNbO4", "space_group": "I4_1/a", "property": "point defect", "of": {"defect": "interstitial O"}, "method": {"name": "HSE06 supercell at one k-point, with the atoms held where r²SCAN left them after a search in PBEsol, and corrected for its size", "program": "VASP 6.6.1, with our DFT code for the band gap and the permittivities, and pydefect 0.10.1 for the correction", "known_error": "This sort of defect wasn't checked systematically, but donors' levels deeper than 0.1 eV were 0.3 eV from measured ones on average, and anion vacancies' 0.5 eV."}, "notes": ["Charges from +2 to −2 were calculated, in a supercell of 60 atoms whose images lie 10.3 Å apart. There, at one mean-value k-point, away from Γ, VASP relaxed 16 defect structures with PBEsol, and then, with r²SCAN, the best at each charge that the defect held. A relaxation stops, often at its first step in the second functional, once it is predicted to gain under 4 meV more in the first or 8 meV in the second, and that gain is counted. One that runs out of steps may have up to 50 meV left. The size correction (after Kumagai and Oba) uses a static permittivity of 13.6 to 18.4 by axis.", "Each charge's spin was chosen in PBEsol, at a k-point that splits degenerate levels, so a higher one may be the true one. Only its likeliest places were calculated, so a lower one may have been missed. Only the nearest neighbours are listed, so longer bonds may be left out.", "The remaining notes are on the crystal's structure and ground state.", "In a wide-gap oxide of Ti, V, Nb, Ta, Mo or W, the gap in r²SCAN is typically 0 to 15% below the measured edge of absorption, by our tests."], "caution": "Some of these results are doubtful; see the notes after them.", "structure": {"origin_choice": 2, "cell": {"a": 5.406, "c": 11.625}, "sites": [["La", "4a", 0, 0.25, 0.125], ["Nb", "4b", 0, 0.25, 0.625], ["O", "16f", 0.1609, 0.0067, 0.7109]], "relaxed_in": "r²SCAN", "starting_structure": "a calculated one from the Materials Project"}, "values": {"host_band_gap_eV": 5.78, "stable_charges": null, "transition_levels": [{"charges": "+2/+1", "above_valence_band_eV": 0.93, "below_conduction_band_eV": 4.84}, {"charges": "+1/0", "above_valence_band_eV": 1.03, "below_conduction_band_eV": 4.74}, {"charges": "0/-2", "above_valence_band_eV": 2.63, "below_conduction_band_eV": 3.15}]}, "ground_state": {"method": "r²SCAN", "program": "our DFT code", "energy_above_hull_meV_per_atom": 0, "magnetic_order": "none"}, "notes_on_the_results": {"notes": ["VASP then ran HSE06 on five of the defect's structures and on the perfect cell, with the atoms held. Those are the states that were stable in r²SCAN or might become so, and the hybrid hasn't tested any other charge. The valence-band top is the perfect cell's highest level, moved by r²SCAN's step from its k-point to the true top, and the gap of 5.8 eV is HSE06's by our DFT code.", "The study in r²SCAN has these doubts. A separate search, for the crystal's doping limits, found this defect lower, with a formation energy at the valence-band top of 12.64 eV at a charge of −3. So which charges are stable isn't settled, nor is any level or energy that this undercuts. The hybrid ran only on its structures, so a level beside a charge of −3 isn't settled here either.", "As the Fermi level rises through the gap, the defect's charge seems to go from +2 to +1, then 0, then −2. (+2/+1) lies 0.93 eV above the valence-band top and 4.84 eV below the conduction-band bottom. (+1/0) lies 1.03 eV above the valence-band top and 4.74 eV below the conduction-band bottom. (0/−2) lies 2.63 eV above the valence-band top and 3.15 eV below the conduction-band bottom. It takes more than one electron at once (negative U), and there the charge −1 lies 0.33 eV higher.", "Counting from the valence-band top, the study from r²SCAN's energies, in the same gap, has (+2/+1) at 0.74 eV; (+1/0) at 1.13 eV; (0/−2) at 2.49 eV.", "At a charge of −2, it has 2 Nb at 2.05 to 2.14 Å, 1 O at 2.48 Å and 2 La at 2.56 to 2.80 Å, and 3 O atoms have moved 0.6 to 0.7 Å away from it. At a charge of 0, it has 1 O at 1.49 Å. At a charge of +1, with one unpaired electron and 76% of the atoms' spin on two O, it has 1 O at 1.40 Å. At a charge of +2, it has 2 O at 1.46 to 1.52 Å.", "At a charge of +1, HSE06 leaves a force of 2.3 eV/Å, net of any in the perfect cell, on an atom, so that state might gain up to some tenths of an eV by relaxing.", "The charge +1 is stable by only 0.05 eV, which is within this method's error, so it may not be stable at all. In such a compound of Nb, HSE06's gap may be too wide as well as too narrow, and the levels' depths err with it."]}, "run_times": {"this_property": ["Our DFT code, r²SCAN single point (12 atoms, 75 k-points): 7 s on 4 vCPUs (AMD EPYC).", "Our DFT code, HSE06 single point with band energies (12 atoms, 32 k-points, bands at 4 k-points): 38 s on 16 vCPUs (AMD EPYC).", "Our DFT code, r²SCAN single point with band energies (12 atoms, 128 k-points, bands at 4 k-points): 9 s on 4 vCPUs (AMD EPYC).", "Our DFT code, r²SCAN DFPT Γ-point phonons, permittivity and Born charges with their ground state (12 atoms, 75 k-points, further k-points of its own for the field's response): 29 s on 16 vCPUs (AMD EPYC).", "pydefect, finite-size charge corrections, 19 runs: 2 to 5 s each on 4 vCPUs (AMD EPYC), summing to 51 s.", "Its runs, timed or not, include those on the perfect crystal, and the semilocal search for the defect's structures."]}}